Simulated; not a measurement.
{"formula": "Ti6O", "space_group": "P-31m", "property": "a calculation that gave no result", "of": {"calculation": "a core-hole calculation", "settings": {"element": "Ti", "functional": "hse06"}}, "method": {"name": "a core-hole calculation in HSE06, for the crystal as relaxed in r²SCAN", "program": "dft"}, "notes": ["The remaining notes are on the crystal's structure and ground state.", "A real form can lie above another if it is made at high pressure or temperature. DFT can also misrank two forms, as r²SCAN puts rutile above anatase, and hcp Co above bcc."], "structure": {"cell": {"a": 5.105, "c": 4.724}, "sites": [["Ti", "6k", 0.3306, 0, 0.2603], ["O", "1a", 0, 0, 0]], "relaxed_in": "r²SCAN", "starting_structure": "a calculated one from the Materials Project"}, "ground_state": {"method": "r²SCAN", "program": "dft", "energy_above_hull_meV_per_atom": 12, "magnetic_order": "none"}, "notes_on_the_results": {"notes": ["The DFT code gave no binding energy, since with the hole the supercell's moments or occupations changed by more than it allows for a hole.", "The remaining notes are on the crystal's structure and ground state.", "The crystal lies 12 meV per atom above another structure of this formula, a measured one (COD 1529015) in space group P-31c."]}, "run_times": {"this_calculation": ["HSE06 single point (7 atoms, 288 k-points): 52 s on 16 vCPUs (AMD EPYC).", "HSE06 ΔSCF core-level binding energy from a ground state and a spin-polarised core-hole run, with its final state rejected (42 atoms, 48 k-points): 36 min on 32 vCPUs (AMD EPYC).", "Together these used 20 vCPU-hours."]}}